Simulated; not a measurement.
{"formula": "SnO", "space_group": "Pbcm", "property": "Seebeck coefficient against doping and temperature", "of": {"carriers": "holes"}, "method": {"name": "Boltzmann equation at a constant relaxation time, on r²SCAN's bands with spin–orbit coupling and without rVV10", "program": "The DFT code and BoltzTraP2 26.3.1", "known_error": "In our only tests with gaps over 1 eV in r²SCAN, on three oxides and TiCoSb, whose gaps reach 2.2 eV, it fell short of all 14 measured coefficients, typically by a third."}, "notes": ["BoltzTraP2 interpolated the bands from 538 k-points that symmetry leaves distinct, and misses further points near the edges by about 1 meV.", "Each mass is that of one parabolic band with as many holes and the same conductivity or Seebeck coefficient.", "The values without an axis are for grains of all orientations side by side.", "While one sign of carrier conducts, the coefficient depends on how the relaxation time changes with energy, and not on its length. The second set of values has scattering in proportion to the density of states, which in doped crystals missed measurements by more, nearly always falling short, and sometimes had the wrong sign.", "Doping only moves the Fermi level in the static crystal's bands, which is crude at 10²¹ per cm³. Phonon drag and polarons are left out, and whether the crystal can be so doped or so heated isn't calculated.", "The remaining notes are on the crystal's structure and ground state.", "The gap in r²SCAN+rVV10 is typically 20 to 30% too narrow, by our tests."], "caution": "Some of these results are doubtful; see the notes after them.", "values": {"net_doping_per_cm3": [1e+18, 1e+19, 1e+20, 1e+21], "seebeck_coefficient_microvolt_per_K": {"300 K": [688, 490, 294, 112], "600 K": [761, 563, 365, 172], "900 K": [801, 602, 404, 208]}, "seebeck_coefficient_with_scattering_by_density_of_states_microvolt_per_K": {"300 K": [648, 450, 257, 93], "600 K": [734, 536, 339, 152], "900 K": [780, 581, 384, 192]}, "seebeck_coefficient_by_axis_microvolt_per_K": {"a": {"300 K": [723, 525, 327, 139], "600 K": [795, 597, 398, 199], "900 K": [827, 629, 430, 230]}, "b": {"300 K": [652, 454, 259, 88], "600 K": [728, 530, 332, 143], "900 K": [772, 574, 376, 184]}, "c": {"300 K": [691, 492, 295, 106], "600 K": [755, 557, 358, 163], "900 K": [792, 594, 396, 200]}}, "conductivity_over_relaxation_time_1e18_per_ohm_m_s": {"300 K": [0.017, 0.17, 1.7, 18], "600 K": [0.017, 0.17, 1.7, 17], "900 K": [0.017, 0.17, 1.7, 17]}, "conductivity_over_relaxation_time_by_axis_1e18_per_ohm_m_s": {"a": {"300 K": [0.011, 0.11, 1.2, 15], "600 K": [0.015, 0.15, 1.5, 17], "900 K": [0.017, 0.17, 1.7, 18]}, "b": {"300 K": [0.013, 0.13, 1.2, 9.6], "600 K": [0.0098, 0.098, 0.96, 8.3], "900 K": [0.0082, 0.082, 0.82, 7.4]}, "c": {"300 K": [0.027, 0.27, 2.8, 29], "600 K": [0.027, 0.27, 2.7, 26], "900 K": [0.026, 0.26, 2.6, 25]}}, "fermi_level_below_the_valence_band_top_eV": {"300 K": [-0.14, -0.08, -0.02, 0.07], "600 K": [-0.34, -0.22, -0.09, 0.05], "900 K": [-0.55, -0.37, -0.19, 0.02]}, "conductivity_mass_in_electron_masses": {"300 K": [1.6, 1.6, 1.6, 1.6], "600 K": [1.6, 1.6, 1.6, 1.6], "900 K": [1.7, 1.7, 1.7, 1.7]}, "seebeck_mass_in_electron_masses": {"300 K": [4.5, 4.5, 4.5, 4.1], "600 K": [4.0, 4.0, 4.0, 3.7], "900 K": [3.6, 3.6, 3.6, 3.4]}, "highest_power_factor_over_relaxation_time_1e10_W_per_m_K2_s": {"300 K": 23, "600 K": 51, "900 K": 72}, "doping_at_that_power_factor_per_cm3": {"300 K": 6e+20, "600 K": 1e+21, "900 K": 1e+21}, "seebeck_coefficient_at_that_power_factor_microvolt_per_K": {"300 K": 148, "600 K": 172, "900 K": 208}, "gap_of_these_bands_eV": 1.91}, "structure": {"cell": {"a": 5.86, "b": 5.486, "c": 4.41}, "sites": [["Sn", "4d", 0.2262, 0.0174, 0.25], ["O", "4d", 0.1175, 0.3929, 0.25]], "relaxed_in": "r²SCAN+rVV10", "starting_structure": "a calculated one from the Open Quantum Materials Database"}, "ground_state": {"method": "r²SCAN+rVV10", "program": "dft", "energy_above_hull_meV_per_atom": 90, "magnetic_order": "none"}, "notes_on_the_results": {"notes": ["The bands have a gap of 1.91 eV, against a gap of 1.92 eV without spin–orbit coupling.", "Within 0.3 eV of their top, the valence bands have maxima at a point near k = (0.08, 0.28, 0) (2 valleys), at a point near k = (0, 0.21, 0) (2 valleys, 0.07 eV lower) and at the zone-boundary point k = (0.5, 0, 0) (one valley, 0.29 eV lower). Here k is in the reciprocal axes of the conventional cell. Valleys with a barrier of under 15 meV between them count as one.", "The highest power factor is sought among the dopings of 10¹⁷ to 10²¹ per cm³ that give the coefficient the carriers' own sign, and leave the Fermi level within 0.5 eV of the gap. At 600 and 900 K it is still rising at one of those limits.", "The remaining notes are on the crystal's structure and ground state.", "Another structure of this formula, a measured one (COD 1100021) in space group P4/nmm, lies 51 meV per atom below the crystal."]}, "run_times": {"this_property": ["r²SCAN single point, 2 runs (8 atoms): 6 s (72 k-points) and 10 s (280 k-points) on 4 vCPUs (AMD EPYC).", "r²SCAN single point with band energies, 3 runs (8 atoms, 72 k-points): from 6 s (bands at 10 k-points) to 10 s (bands at 104 k-points) on 4 vCPUs (AMD EPYC), summing to 25 s.", "r²SCAN+SOC single point with band energies, 3 runs (8 atoms, 72 k-points): from 10 s (bands at 60 k-points) to 42 s (bands at 258 k-points) on 16 vCPUs (Intel Xeon), summing to 76 s.", "r²SCAN+SOC single point with band energies (8 atoms, 72 k-points, bands at 6 k-points): 17 s on 4 vCPUs (Intel Xeon).", "BoltzTraP2, band interpolation and Boltzmann transport (8 atoms, 8 bands, 538 irreducible k-points): 18 s on 4 vCPUs (AMD EPYC).", "BoltzTraP2, band interpolation and search for valleys (8 atoms, 8 bands, 538 irreducible k-points): 14 s on 4 vCPUs (AMD EPYC).", "Together these used 26 vCPU-minutes."]}}